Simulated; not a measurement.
{"reaction": "Mo(NH2)5 → Mo(NH2)4 + NH2", "what": "Loss of NH2 from pentaamidomolybdenum as a radical, in the gas", "ligands": {"NH2": "amido"}, "about": "Each species is calculated as one uncharged molecule in vacuum, in its lowest form found, whatever its form in a real solid, liquid or vapour. Molecules are chosen to fill series, and some have never been made.", "series": ["Loss of NH2 from M(NH2)5 as a radical, in the gas", "Loss of X from MoX5 as a radical, in the gas", "Loss of NH2 from Mo(NH2)ₙCl₅₋ₙ as a radical, in the gas", "Loss of NH2 from Mo(NH2)ₙ as a radical, in the gas"], "method": {"program": "The DFT code, in Gaussian basis sets, with all electrons and scalar relativity (X2C).", "structures": "Shapes, conformers and spins were searched with the learned potential OrbMol-v2. The lowest few of each spin were then relaxed in PBE0-D3(BJ), which also gave the harmonic vibrations. That used x2c-TZVPPall on C and H, and the energies' basis on other atoms.", "energies": "Single points on those structures, each with a search for lower electronic states, in x2c-TZVPPall (quadruple zeta from K on) with added diffuse functions, and with no counterpoise correction. Open shells are unrestricted, and so is a singlet where that lowers it. Each species has the spin that is lowest in ωB97M-V, which is the main method. ωB97M(2) is a double hybrid. Its second-order term can fail badly for a partly filled d shell, above all in the first row.", "CCSD(T)": "On restricted Hartree–Fock orbitals, in x2c-TZVPPall, plus MP2's change on going to x2c-QZVPPall with added diffuse functions. Hf to Hg instead have cc-pwCVTZ-PP and cc-pwCVQZ-PP, with core potentials. The valence is correlated, with any shells just under it, and the rest is frozen. It isn't extrapolated to a complete basis.", "thermal_terms": "An ideal gas at 1 bar, of rigid rotors with PBE0-D3(BJ)'s unscaled harmonic vibrations. The entropy of modes under about 100 cm⁻¹ is damped by Grimme's formula. Only one conformer counts, so entropies and free energies of floppy molecules are rough. All the methods share these terms, and the spin–orbit shift.", "charges_and_bond_orders": "Intrinsic charges and spin populations come from the DFT code's own form of intrinsic atomic orbitals, and bond orders are Wiberg–Mayer indices in similar orbitals.", "spin_orbit_coupling": "Its shift is that of self-consistent two-component PBE0, in a triple-zeta basis with spin–orbit core potentials on heavy atoms. A light degenerate radical has its first-order lowering instead, and a free F, Cl or Br atom has its hydride's shift plus that lowering (an atom's from the DFT code's built-in PBE atom)."}, "check_against_measurements": "This reaction counts as unchecked, as the check had too few cases like it. On 30 measured transition metals' bond enthalpies (nearly all to F, Cl or methyl, and none of them to Zr or Hf), ωB97M-V is off by a mean of 18 kJ/mol (4.8%), and passes the marks that were set beforehand.", "check_of_the_search": "Of 139 random reactions that were searched again, with 2.5 times the effort and other random starts, 0 of 263 species and 2 of 32 saddles came out over 4 kJ/mol lower. The largest fall in a barrier was 41 kJ/mol (13%). The reaction enthalpies moved by a mean of 0.1 kJ/mol (0.04%). That leaves out 1 whose repeat hadn't ended.", "products_less_reactants": {"enthalpy_at_298_K_kJ_per_mol": {"ωB97M-V": 247.5, "PBE0-D3(BJ)": 258.4, "r²SCAN-D4": 279.9, "ωB97M(2)": 258.3, "CCSD(T)": 263.8}, "agreement": "The 5 values agree on its sign. They span 32 kJ/mol, or 13% of ωB97M-V's.", "its_parts_kJ_per_mol": {"ωB97M-V electronic energy": 258.4, "spin–orbit shift": -0.2, "PBE0-D3(BJ) zero-point energy": -13.2, "heating to 298 K": 2.5}, "PBE0-D3(BJ)_entropy_at_298_K_J_per_mol_K": 139, "ωB97M-V_Gibbs_energy_at_1_bar_kJ_per_mol": {"298 K": 206, "500 K": 179, "700 K": 153}, "D3(BJ)_dispersion's_part_of_PBE0's_value_kJ_per_mol": 9.7}, "the_broken_bond_in_PBE0-D3(BJ)": {"ligand": "NH2", "distances_Å": {"Mo–N": 1.976}, "bond_order": 0.93, "relaxed_force_constant_N_per_m": 300, "ligand's_intrinsic_charge_e": -0.31, "ligand's_Bader_charge_e": -0.47, "electronic_energy_to_part_the_unrelaxed_fragments_kJ_per_mol": 346, "their_relaxation_afterwards_kJ_per_mol": {"the rest": -74, "the ligand": -2}}, "ceilings_on_the_rate": {"method": "A rough ceiling, as no path was searched: the equilibrium constant, times the rate at which the two products would rejoin if every collision of hard spheres 5 Å across did so, and at most kT/h. A barrier to rejoining, a change of spin or the need to line up makes the real rate lower, perhaps by powers of ten. It's the forward rate alone, in the high-pressure limit, so a small molecule at a reactor's pressure can be far slower, and a surface far faster. The rates aren't checked against measurements, and an error of 10 kJ/mol changes one 8-fold at 300 °C. The methods share their entropies, whose error can be tenfold too, and isn't in the spread.", "200 °C": {"log10_of_the_rate_per_s": {"ωB97M-V": -10.1, "PBE0-D3(BJ)": -11.3, "r²SCAN-D4": -13.7, "ωB97M(2)": -11.3, "CCSD(T)": -11.9}, "spread_across_methods_in_powers_of_ten": 3.6, "in_ωB97M-V": {"set_by": "the products' parting", "ΔH_kJ_per_mol": 245, "log10_of_the_prefactor_of_exp(−ΔH/RT)_per_s": 16.9}}, "300 °C": {"log10_of_the_rate_per_s": {"ωB97M-V": -5.5, "PBE0-D3(BJ)": -6.5, "r²SCAN-D4": -8.4, "ωB97M(2)": -6.4, "CCSD(T)": -7.0}, "spread_across_methods_in_powers_of_ten": 3.0, "in_ωB97M-V": {"set_by": "the products' parting", "ΔH_kJ_per_mol": 243, "log10_of_the_prefactor_of_exp(−ΔH/RT)_per_s": 16.7}}, "400 °C": {"log10_of_the_rate_per_s": {"ωB97M-V": -2.2, "PBE0-D3(BJ)": -3.1, "r²SCAN-D4": -4.7, "ωB97M(2)": -3.1, "CCSD(T)": -3.5}, "spread_across_methods_in_powers_of_ten": 2.5, "in_ωB97M-V": {"set_by": "the products' parting", "ΔH_kJ_per_mol": 242, "log10_of_the_prefactor_of_exp(−ΔH/RT)_per_s": 16.5}}}, "species": [{"species": "Mo(NH2)5", "name": "pentaamidomolybdenum", "formula": "H10MoN5", "spin": "doublet", "⟨S²⟩_in_ωB97M-V": 0.757, "starts_relaxed": {"by the learned potential": 40, "by DFT, until clearly higher": 1}, "in_PBE0-D3(BJ)": {"bonds_to_the_centre": [{"ligand": "NH2", "count": 2, "distances_Å": {"Mo–N": 1.955}, "bond_order": 0.91, "relaxed_force_constant_N_per_m": 308, "ligand's_intrinsic_charge_e": -0.34}, {"ligand": "NH2", "count": 2, "distances_Å": {"Mo–N": 1.976}, "bond_order": 0.93, "relaxed_force_constant_N_per_m": 300, "ligand's_intrinsic_charge_e": -0.31}, {"ligand": "NH2", "count": 1, "distances_Å": {"Mo–N": 1.936}, "bond_order": 0.98, "relaxed_force_constant_N_per_m": 351, "ligand's_intrinsic_charge_e": -0.29}], "angles_degrees": {"N–Mo–N": [87, 96, 116, 127, 168]}, "centre's_charge_e": {"intrinsic": 1.59, "Bader": 2.4}, "centre's_intrinsic_spin_population": 1.07, "dipole_moment_D": 0.53, "highest_filled_level_eV": -6.22, "orbital_gap_eV": 4.46, "zero_point_energy_kJ_per_mol": 333.5, "entropy_at_298_K_J_per_mol_K": 417, "strongest_harmonic_infrared_bands_[cm⁻¹,km/mol]": [[337, 288], [571, 291], [685, 199], [696, 310], [1560, 133]], "atoms_Å": "Mo 0.000 0.000 0.000; N 1.679 0.665 0.748; H 1.847 1.630 0.988; H 2.543 0.144 0.746; N 0.961 -1.673 -0.425; H 0.785 -2.258 -1.232; H 1.834 -1.965 -0.005; N -1.245 -0.787 1.256; H -1.248 -1.766 1.489; H -1.955 -0.260 1.736; N -0.687 1.846 0.149; H -1.340 2.277 -0.492; H -0.290 2.570 0.734; N -0.562 0.042 -1.872; H -0.287 -0.643 -2.559; H -0.983 0.843 -2.318"}}, {"species": "Mo(NH2)4", "name": "tetraamidomolybdenum", "formula": "H8MoN4", "spin": "singlet", "spins_tried": ["singlet", "triplet"], "electronic_energies_of_other_low_spins_over_this_one_kJ_per_mol": {"triplet": {"ωB97M-V": 32.0, "PBE0-D3(BJ)": 24.2, "r²SCAN-D4": 12.7, "ωB97M(2)": 40.6}}, "starts_relaxed": {"by the learned potential": 66, "by DFT, until clearly higher": 4}, "in_PBE0-D3(BJ)": {"bonds_to_the_centre": [{"ligand": "NH2", "count": 4, "distances_Å": {"Mo–N": 1.925}, "bond_order": 1.08, "relaxed_force_constant_N_per_m": 348, "ligand's_intrinsic_charge_e": -0.31}], "angles_degrees": {"N–Mo–N": [108, 112]}, "centre's_charge_e": {"intrinsic": 1.24, "Bader": 1.99}, "dipole_moment_D": 0.0, "highest_filled_level_eV": -4.16, "orbital_gap_eV": 3.75, "zero_point_energy_kJ_per_mol": 269.9, "entropy_at_298_K_J_per_mol_K": 362, "strongest_harmonic_infrared_bands_[cm⁻¹,km/mol]": [[514, 316], [597, 185], [646, 79], [708, 106], [745, 313]], "atoms_Å": "Mo 0.000 0.000 0.000; N -0.696 -1.587 -0.837; H -1.145 -2.345 -0.336; H -0.940 -1.646 -1.819; N -1.379 1.282 0.401; H -1.788 1.907 -0.285; H -1.994 1.220 1.204; N 0.835 -0.514 1.657; H 1.036 0.129 2.413; H 1.391 -1.353 1.775; N 1.241 0.820 -1.222; H 1.895 0.302 -1.797; H 1.545 1.785 -1.158"}}, {"species": "NH2", "name": "aminyl radical", "formula": "H2N", "smiles": "[NH2]", "spin": "doublet", "⟨S²⟩_in_ωB97M-V": 0.753}], "run_times": ["search over shapes, conformers and spins, with the learned potential OrbMol-v2, 3 runs (3 to 16 atoms): 13 to 143 s each on 4 vCPUs (AMD EPYC).", "PBE0-D3(BJ) relaxations and vibrations, in the DFT code (16 atoms): 249 s on 8 vCPUs (AMD EPYC).", "single points in four functionals, with PBE0's charges and bond orders, in the DFT code (16 atoms): 124 s on 8 vCPUs (AMD EPYC).", "PBE0-D3(BJ) relaxations and vibrations, in the DFT code, 2 runs (3 to 13 atoms): 11 to 912 s each on 4 vCPUs (AMD EPYC).", "single points in four functionals, with PBE0's charges and bond orders, in the DFT code, 3 runs (3 to 13 atoms): 13 to 339 s each on 4 vCPUs (AMD EPYC).", "PBE0 single points without and with spin–orbit coupling, in the DFT code, 3 runs (3 to 16 atoms): 6 to 88 s each on 4 vCPUs (AMD EPYC).", "CCSD(T) in a triple-zeta basis, and MP2 in a quadruple-zeta one, in the DFT code, in which at least one calculation stopped for want of memory (16 atoms): 180 s on 16 vCPUs (AMD EPYC).", "CCSD(T) in a triple-zeta basis, and MP2 in a quadruple-zeta one, in the DFT code (16 atoms): 544 s on 32 vCPUs (AMD EPYC).", "CCSD(T) in a triple-zeta basis, and MP2 in a quadruple-zeta one, in the DFT code (13 atoms): 63 s on 16 vCPUs (AMD EPYC).", "CCSD(T) in a triple-zeta basis, and MP2 in a quadruple-zeta one, in the DFT code (3 atoms): 6 s on 4 vCPUs (AMD EPYC).", "PBE0-D3(BJ) single points of the two unrelaxed fragments, in the DFT code (13 atoms): 31 s on 4 vCPUs (AMD EPYC)."]}